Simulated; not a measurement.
{"formula": "Ce2SnBr8", "space_group": "C2/m", "property": "orbital make-up of the electronic states", "method": {"name": "r²SCAN+rVV10, with Löwdin's projections of the states", "program": "our DFT code", "known_error": "In our tests on 61 crystals, our DFT code and VASP agreed within 0.05 eV on a centre and 1 point on a share nine times in ten, but another choice of orbitals often changes a share by 10 to 60% of itself, and typically moves a centre by 0.1 eV, or by 0.3 for an early metal's d and 0.7 for a metal's p."}, "notes": ["Our DFT code projects the states on free atoms' orbitals, made orthogonal by Löwdin's method, and our own script averages over energy, so counts and shares are approximate.", "A shell's centre is the mean energy of the middle 80% of its filled states, over all its element's atoms, and its marks are the means around their 10% and 90% points. Its count includes its share of the bonds, so a formally empty shell has one too.", "Energies are from the valence-band top, and states are counted down to −12 eV, or −17 for Ce 5d, Sn 5s, Sn 5p and Br 4p. A shell may have gaps between its marks, so its centre is a mean and needn't be a level. Weight in a distant band can pull a mark far out, and the centre too.", "The shares of the highest filled and the lowest empty state are means over any states that are degenerate with them. Those within 0.3 eV can differ, since a flatter band nearby can outweigh that state.", "Most metals' empty p shells aren't projected on, so their neighbours' counts and shares take in part of that weight.", "The d shell of Ce is wide enough to take in part of the neighbours' states, so its weight in the filled states can be too high.", "These states are calculated without spin–orbit coupling, which would split Br 4p, Ce 4f and Sn 5p.", "The remaining notes are on the crystal's structure and ground state.", "r²SCAN leaves the 4f electron of trivalent Ce at the Fermi level, which can make an insulator a metal. A partly filled 4f shell has several states in r²SCAN, and a calculation can end in one that is up to 0.1 eV per atom above the lowest.", "r²SCAN+rVV10 can choose the wrong magnetic order, or give one to a crystal that really has none."], "caution": "The crystal's structure or ground state is in some doubt; see the notes after the results.", "values": {"filled_shells": {"Ce 5d": {"electrons_per_atom": 1.6, "centre_eV": null, "lower_mark_eV": null, "upper_mark_eV": -2.4}, "Ce 4f": {"electrons_per_atom": 1.2, "centre_eV": -0.24, "lower_mark_eV": -2.4, "upper_mark_eV": 0.0}, "Sn 5s": {"electrons_per_atom": 2.0, "centre_eV": -5.41, "lower_mark_eV": -7.5, "upper_mark_eV": -0.7}, "Sn 5p": {"electrons_per_atom": 1.4, "centre_eV": null, "lower_mark_eV": null, "upper_mark_eV": -2.5}, "Br 4p": {"electrons_per_atom": 5.3, "centre_eV": -2.97, "lower_mark_eV": -4.3, "upper_mark_eV": -1.8}}, "shares_within_0.3_eV_of_the_valence_band_top_percent": {"Ce 4f": 98, "Br 4p": 2}, "shares_within_0.3_eV_of_the_conduction_band_bottom_percent": {"Ce 4f": 97, "Br 4p": 2, "Ce 5d": 1}, "shares_of_the_highest_filled_state_percent": {"Ce 4f": 97, "Br 4p": 3}, "shares_of_the_lowest_empty_state_percent": {"Ce 4f": 97, "Ce 5d": 1, "Br 4p": 1}}, "structure": {"cell": {"a": 21.665, "b": 4.215, "c": 7.72, "beta": 91.18}, "sites": [["Ce", "4i", 0.3397, 0, 0.6693], ["Sn", "2a", 0, 0, 0], ["Br", "4i", 0.1093, 0, 0.5464], ["Br", "4i", 0.1382, 0, 0.0411], ["Br", "4i", 0.2631, 0, 0.3131], ["Br", "4i", 0.4819, 0, 0.7376]], "relaxed_in": "r²SCAN+rVV10", "starting_structure": "a calculated one from the Alexandria database"}, "ground_state": {"method": "r²SCAN+rVV10", "program": "our DFT code", "energy_above_hull_meV_per_atom": 38, "magnetic_order": "antiferromagnetic", "kind_of_order_is_decided_in_this_method": false}, "notes_on_the_results": {"notes": ["Part of Ce 5d lies far down, among the s bands, which pull its lower mark down to −14.0 eV, and can pull its centre too, which comes out at −4.37 eV, so neither is given as a value.", "Part of Sn 5p lies far down, among the s bands, which pull its lower mark down to −14.6 eV, and can pull its centre too, which comes out at −4.84 eV, so neither is given as a value.", "The remaining notes are on the crystal's structure and ground state.", "The magnetic order is undecided, since the states that were compared may fill their orbitals differently.", "In its magnetic order, a distortion shifts atoms by up to 0.01 Å, which is averaged out in the structure that is given.", "Beside the open 4f shell of trivalent Ce, the gap in r²SCAN+rVV10 usually opens at the 4f levels, and one of this size was typically a third of HSE06's in our tests."]}, "run_times": {"this_property": ["Our DFT code, r²SCAN+rVV10 single point with density of states (22 atoms, 36 k-points, 245-point k-mesh for the density of states, spin-polarised): 15 min on 16 vCPUs (Intel Xeon)."]}}